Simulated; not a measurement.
{"formula": "RaMn2O4", "space_group": "P2_1/m", "property": "magnetic ordering temperature, exchange couplings and magnons", "method": {"name": "r²SCAN linear response, with a classical Monte Carlo", "program": "The DFT code and UppASD 6.0.2"}, "notes": ["The spins are turned slightly, with all the electrons free to relax, and the energy is mapped on E = −Σ J e·e over pairs of unit vectors, so a positive J favours parallel spins.", "The response leaves out the U with which the crystal was relaxed.", "The Curie–Weiss temperature is much rougher than an ordering temperature, and can have the wrong sign where couplings compete.", "A coupling's neighbours are the number of such pairs that an atom of its first site has, on average.", "With the same couplings, quantum spins S would have mean-field and Curie–Weiss temperatures (S + 1)/S times as large as these classical ones.", "An element's sites are numbered as they come in the structure.", "The values leave out spin–orbit coupling.", "The remaining notes are on the crystal's structure and ground state.", "Nearly all the compounds of Ra from which the hull is built are copies of like elements' compounds, so a missing competing phase is likelier than usual.", "In our tests on oxides, the gap in r²SCAN with a U missed measured ones by 0.5 eV on average, and was about as often too wide as too narrow.", "r²SCAN+U can choose the wrong magnetic order, or give one to a crystal that really has none."], "caution": "Some of these results are doubtful; see the notes after them.", "values": {"neel_temperature_K": 133, "mean_field_temperature_K": 323, "curie_weiss_temperature_K": -368, "model_keeps_the_order": true, "magnon_bandwidth_meV": 46, "fastest_magnon_speed_km_per_s": 18, "mean_spins_with_what_they_induce_μB": {"Mn1": 3.93, "Mn2": 3.92}, "chief_couplings": [{"pair": "Mn1–Mn2", "distance_Å": 2.82, "neighbours": 1, "spins": "opposed", "J_meV": -29.5}, {"pair": "Mn1–Mn2", "distance_Å": 2.88, "neighbours": 1, "spins": "opposed", "J_meV": -20.7}, {"pair": "Mn1–Mn2", "distance_Å": 3.19, "neighbours": 2, "spins": "half opposed", "J_meV": -2.7}, {"pair": "Mn2–Mn2", "distance_Å": 3.17, "neighbours": 2, "spins": "half opposed", "J_meV": -3.1}, {"pair": "Mn2–Mn2", "distance_Å": 4.72, "neighbours": 2, "spins": "opposed", "J_meV": -17.8}, {"pair": "Mn2–Mn2", "distance_Å": 8.69, "neighbours": 2, "spins": "parallel", "J_meV": 0.08}, {"pair": "Mn1–Mn1", "distance_Å": 3.23, "neighbours": 1, "spins": "parallel", "J_meV": -2.2}, {"pair": "Mn1–Mn1", "distance_Å": 3.23, "neighbours": 1, "spins": "opposed", "J_meV": -1.5}, {"pair": "Mn1–Mn1", "distance_Å": 4.72, "neighbours": 2, "spins": "opposed", "J_meV": -15.6}]}, "structure": {"cell": {"a": 5.701, "b": 4.722, "c": 7.693, "beta": 100.63}, "sites": [["Ra", "2e", 0.2257, 0.25, 0.4058], ["Mn", "2e", 0.3492, 0.25, 0.8874], ["Mn", "2e", 0.8463, 0.25, 0.8985], ["O", "2e", 0.0462, 0.25, 0.7175], ["O", "2e", 0.1429, 0.25, 0.0605], ["O", "2e", 0.5617, 0.25, 0.7165], ["O", "2e", 0.6375, 0.25, 0.0642]], "relaxed_in": "r²SCAN+U (U = 1.7 eV on Mn)", "starting_structure": "a guess, made by putting other elements into another crystal's structure, with its cell estimated from like compounds, by learned potentials and a fit to DFT's volumes"}, "ground_state": {"method": "r²SCAN+U", "program": "dft", "energy_above_hull_meV_per_atom": 22, "magnetic_order": "antiferromagnetic"}, "notes_on_the_results": {"notes": ["In this calculation it is an insulator.", "All of one atom's couplings add up to: Mn1 +79.2, Mn2 +84.9 meV. In such a sum each counts as positive where it favours this order. The model fades them out between 7 and 14 Å, and each sum is of the faded ones, though the chief couplings are given whole. In the model, parallel spins lie 89 meV per spin above this order, with the structure held.", "This order isn't quite stable in the model, but cooling it in UppASD finds nothing that is lower by a thousandth of its energy. But the DFT code, with all the couplings that its k-mesh gives and none faded out, warned that the order is unstable. So it is doubtful that the order holds, though the model keeps it.", "In one direction its order has next to no stiffness, since its layers or chains are hardly coupled or since couplings cancel, and a lone layer or chain of such spins never quite orders. So the Monte Carlo's figure is only an estimate: the temperature at which the order spreads across the finite sample that was simulated, or across one of its layers. Whether and where the real crystal orders would depend on its anisotropy and on quantum fluctuations, which are left out.", "The magnons are from linear spin-wave theory without anisotropy. The long waves' speed in the slowest direction couldn't be settled.", "The response is on a k-mesh of 60 points, with a smearing of 0.05 eV.", "For Cr, Mn, Fe and Ni, r²SCAN's couplings are usually too strong (judging by Alaei et al., arXiv:2504.15764). Classical spins order too low, which partly hides that in the temperature."]}, "run_times": {"this_property": ["r²SCAN single point (28 atoms, 45 k-points, spin-polarised, light settings): 53 s on 16 vCPUs (Intel Xeon).", "r²SCAN single point with exchange couplings (28 atoms, 60 k-points, spin-polarised): 14 min on 16 vCPUs (Intel Xeon).", "UppASD, classical Heisenberg Monte Carlo temperature scan with the model's ground state and spin waves (8 spins and 872 couplings per cell, supercells of some thousands of spins): 7.7 min on 2 vCPUs (AMD EPYC).", "Together these used 4.3 vCPU-hours."]}}